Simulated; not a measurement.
{"formula": "Li2Ni3TeO8", "space_group": "C2/m", "property": "altermagnetism and spin splitting", "method": {"name": "r²SCAN+U (U = 2.4 eV on Ni)", "program": "dft", "known_error": "Its classing of a given order agreed with a second analysis for all 137 antiferromagnets in our tests, so it is as sure as the calculated order and structure."}, "notes": ["The values leave out spin–orbit coupling.", "The remaining notes are on the crystal's structure and ground state.", "In our tests on oxides of divalent Mn or Ni, the gap in r²SCAN with a U was mostly too narrow, by up to 1.8 eV.", "r²SCAN+U can choose the wrong magnetic order, or give one to a crystal that really has none."], "structure": {"cell": {"a": 10.145, "b": 5.816, "c": 6.013, "beta": 125.47}, "sites": [["Li", "4i", 0.3717, 0, 0.5952], ["Ni", "2a", 0, 0, 0], ["Ni", "4e", 0.25, 0.25, 0], ["Te", "2c", 0, 0, 0.5], ["O", "4i", 0.2327, 0, 0.7295], ["O", "4i", 0.241, 0, 0.1863], ["O", "8j", 0.0135, 0.2296, 0.7474]], "relaxed_in": "r²SCAN+U (U = 2.4 eV on Ni)", "starting_structure": "a calculated one from the Materials Project"}, "values": {"is_altermagnet": false, "largest_spin_moment_within_a_sphere_μB": 1.65}, "ground_state": {"method": "r²SCAN+U", "program": "dft", "energy_above_hull_meV_per_atom": 2, "magnetic_order": "antiferromagnetic"}, "notes_on_the_results": {"notes": ["In the calculated order, spins are parallel out to 5.07 Å, and opposed in all of the Ni2–Ni2 pairs at 5.15 Å and in all of the Ni1–Ni2 pairs at 5.20 Å. An element's sites are numbered as they come in the structure. The real crystal's pattern can be another.", "It isn't an altermagnet, since a translation takes one spin's atoms to the other's, which makes the two spins' bands the same at every k-point. None of the orders that were searched is one."]}}